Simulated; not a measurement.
{"formula": "BaCuAgSb2", "space_group": "I-4m2", "property": "plasma frequency and Fermi velocity", "method": {"name": "r²SCAN+rVV10", "program": "The DFT code and BoltzTraP2 26.3.1", "known_error": "In our tests on 28 metals, its plasma frequencies missed the measured ones by 13% in the median and were mostly too high, most of all in the magnets Fe and FeSn, at 1.7 and 2.6 times the measured."}, "notes": ["BoltzTraP2 interpolated the bands from 990 irreducible k-points. The sums over the Fermi surface are at 300 K, without spin–orbit coupling. The plasma frequency is Drude's, unscreened. All electrons are taken to have one mean free path λ, which isn't calculated. Correlations that make electrons heavier are left out."], "structure": {"cell": {"a": 4.743, "c": 11.366}, "sites": [["Ba", "2a", 0, 0, 0], ["Cu", "2c", 0, 0.5, 0.25], ["Ag", "2d", 0, 0.5, 0.75], ["Sb", "4e", 0, 0, 0.3709]], "relaxed_in": "r²SCAN+rVV10", "starting_structure": "a calculated one from the Alexandria database"}, "values": {"plasma_frequency_eV": 2.58, "rms_fermi_velocity_1e5_m_per_s": 4.7, "resistivity_times_mean_free_path_1e-16_ohm_m2": 38.7, "lowest_plasma_frequency_eV": 2.57, "highest_plasma_frequency_eV": 2.59, "resistivity_times_mean_free_path_along_best_axis_1e-16_ohm_m2": 35.4, "resistivity_times_mean_free_path_along_worst_axis_1e-16_ohm_m2": 40.5}, "ground_state": {"method": "r²SCAN+rVV10", "program": "dft", "energy_above_hull_meV_per_atom": 84, "magnetic_order": "none"}, "notes_on_the_results": {"notes": ["The plasma frequency is 2.59 eV in the ab plane and 2.57 along c, with a root mean square of 2.58. On their own k-mesh, these sums have 0.29 states per eV and atom at the Fermi level.", "The resistivity times λ is 40.5 × 10⁻¹⁶ Ω m² in the ab plane and 35.4 along c, with a harmonic mean of 38.7.", "The remaining notes are on the crystal's structure and ground state.", "The crystal lies 84 meV per atom above another structure of this formula, one from OQMD in space group P4/nmm."]}, "run_times": {"this_property": ["r²SCAN+rVV10 single point with band energies, 2 runs (5 atoms, 400 k-points): 33 s (bands at 65 k-points) and 46 s (bands at 153 k-points) on 4 vCPUs (Intel Xeon).", "r²SCAN+rVV10 single point with band energies, 5 runs (5 atoms, 400 k-points): from 12 s (bands at 990 k-points) to 34 s (bands at 387 k-points) on 16 vCPUs, summing to 2.1 min.", "BoltzTraP2, band interpolation and Boltzmann transport, 4 runs (5 atoms): from 4 s (3 bands, 65 irreducible k-points) to 9 s (4 bands, 990 irreducible k-points) on 4 vCPUs (Intel Xeon), summing to 23 s.", "Together these used 40 vCPU-minutes."]}}